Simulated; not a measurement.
{"formula": "Ag2GeS3", "space_group": "Cc", "property": "lattice thermal conductivity", "of": {"temperature_K": 600}, "method": {"name": "the phonons' Boltzmann equation by relaxation times, with three-phonon and isotope scattering, and wave-like tunnelling between branches, on forces from r²SCAN", "program": "The DFT code and phono3py 4.13, with our own scripts for the force constants", "known_error": "In our tests near 300 K, some in PBEsol, crystals that were too anharmonic for this method or had imaginary modes came out at 0.3 to 4 times the measured value."}, "notes": ["The crystal is taken as perfectly ordered, and any mixing of its elements on one kind of site, as in a solid solution, would usually lower the conductivity, and greatly if their masses differ widely.", "An element's sites are numbered in the order in which the structure lists them.", "Wavevectors q are in the reciprocal axes of the conventional cell. After ≡ comes the shortest equivalent one.", "The remaining notes are on the crystal's structure and ground state.", "r²SCAN puts Cu's and Ag's filled d levels too high, so such a compound's gap is typically 0.6 to 1.1 eV too narrow, and can close."], "caution": "Some of these results are doubtful; see the notes after them.", "values": {"conductivity_W_per_m_K": null}, "structure": {"cell": {"a": 6.739, "b": 12.371, "c": 6.639, "beta": 105.44}, "sites": [["Ag", "4a", 0, 0.0971, 0], ["Ag", "4a", 0.0213, 0.2593, 0.5112], ["Ge", "4a", 0.4751, 0.0804, 0.4801], ["S", "4a", 0.1058, 0.4334, 0.3427], ["S", "4a", 0.1252, 0.2753, 0.9027], ["S", "4a", 0.1406, 0.0812, 0.3997]], "relaxed_in": "r²SCAN", "starting_structure": "a calculated one from the Open Quantum Materials Database"}, "ground_state": {"method": "r²SCAN", "program": "dft", "energy_above_hull_meV_per_atom": 7, "magnetic_order": "none"}, "notes_on_the_results": {"notes": ["The conductivity isn't settled, since the fitted force constants give imaginary phonons, among them one of 4i cm⁻¹ at the zone-boundary point q = (1, 0, 0) ≡ (0, 1, 0) (in the Brillouin zone of Cc), with 84% of its kinetic energy on Ag (57% on Ag2 and 27% on Ag1) and 14% on S, which may be the fit's error or a real instability.", "With the imaginary modes simply left out, phono3py gives 0.32 W/(m K) at 600 K, as a mean over directions, with principal values from 0.29 to 0.35. That is by relaxation times and tunnelling, and without four-phonon scattering. It may be far off, and counts as no value. In our test in DFT, five real crystals with modes of up to 110i cm⁻¹ came out at 0.3 to 1.9 times their measured conductivities.", "Its harmonic spectrum, by frozen waves, leaves it unsettled whether any mode is imaginary. The lowest came out at 1i cm⁻¹ at the zone-boundary point q = (1, 0, 0) ≡ (0, 1, 0).", "The remaining notes are on the crystal's structure and ground state.", "Started from a learned potential's guess instead, DFT relaxes the crystal into another form, with space group Cc and 21.77 Å³ per atom, which is 7 meV per atom lower.", "The crystal lies 7 meV per atom above another structure of this formula, one from our own calculations in space group Cc too but with its atoms arranged differently."]}, "run_times": {"this_property": ["Drawing of randomly displaced supercells: 2 s on 4 vCPUs (AMD EPYC).", "r²SCAN single point, 130 runs: from 9 s (48 atoms, 2×2×2 k-mesh) to 24 s (60 atoms, 9 k-points) on 16 vCPUs (AMD EPYC), summing to 32 min.", "r²SCAN single point, 16 runs (36 atoms): from 17 s (2×2×2 k-mesh) to 28 s (9 k-points) on 4 vCPUs (AMD EPYC), summing to 5.8 min.", "r²SCAN DFPT permittivity and Born charges with their ground state (12 atoms, 96 k-points, 8×8×8 k-mesh for the density and further k-points of its own for the field's response): 5.4 min on 16 vCPUs (AMD EPYC).", "phono3py, harmonic phonons, after a fit of force constants to given forces (12 atoms, 810 q-points): 4.8 min on 16 vCPUs (AMD EPYC).", "phono3py, phonon Boltzmann transport by relaxation times with three-phonon scattering, after a fit of force constants to given forces (12 atoms, 810 q-points): 6.0 min on 16 vCPUs (AMD EPYC).", "Together these used 13 vCPU-hours."]}}